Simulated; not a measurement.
{"property": "capture of carriers at a defect's level", "host": "β-Si₃N₄", "formula": "Si3N4", "space_group": "P6_3/m", "defect": "C on a site of N next to Ge on a site of Si", "symbol": "C_N–Ge_Si", "level": "(-2/-3)", "lies_on": "site 2 of N's 2 kinds (3 Si at a mean 1.74 Å in the crystal)", "method": "Every value is calculated by DFT, and not measured, in our plane-wave PAW DFT code. Each is under its method's name: the screened hybrid HSE06; DD-r²SCAN, which is r²SCAN with a share of 1/ε∞ = 0.248 of unscreened exact exchange; the middle-range hybrid HISS; or plain r²SCAN, whose gap is too narrow. The cell has 168 sites, on r²SCAN's lattice, with one mean-value k-point and smooth cutoffs centred on 480 eV (HSE06 and HISS) and 510 eV (DD-r²SCAN and r²SCAN). Each charge's start came from a search of many sites, shapes and spins in r²SCAN and HSE06, on an earlier build. HSE06 relaxed those starts. To find two states that a downhill path joins, one charge's structure is then given the other charge and relaxed. Each method relaxed both states at those spins, and followed each along the line through the minima, with closed shells kept unpolarised. Lower electronic states were searched for at both minima's structures, and not at the other points. The points take a looser SCF tolerance than the default, which moved a test's energy by under 0.2 meV. Where the carrier leaves its orbital on the defect, the difference of the two curves is extended as a straight line. Levels have Kumagai and Oba's correction (Phys. Rev. B 89, 195205), and count from that method's own band edges. The ions beyond the cell are added, as a second vibration that a point charge displaces, to the relaxation energies, Huang–Rhys factors, light, barriers and cross-sections. Cross-sections follow Alkauskas, Yan and Van de Walle (Phys. Rev. B 90, 075202), on each method's anharmonic curves. All take HSE06's electron–phonon coupling with the bands within 26 meV of the edge, uncorrected for the cell's charge, and a point charge's Sommerfeld factor at HSE06's harmonic mean mass. That analysis is by our own code. There is no spin–orbit coupling, dispersion term, vibrational entropy or narrowing of the gap by vibrations.", "lab_check": {"result": "This kind missed most of the marks that were set before it was compared with measurements. Only its levels passed. The figures are HSE06's, mostly for Si, Ge and GaN, and no gate oxide or silicon nitride was checked.", "levels": "Passed in HSE06 and DD-r²SCAN, and missed in the other two. 55 of 57 were found, and missed by 0.13 eV on average (10% of the gap), and by up to 0.67. DD-r²SCAN's missed by 0.13, HISS's by 0.18 and r²SCAN's by 0.28. Differences within a host missed by 0.14 eV, which is 90% of their mean size, though those over 0.2 eV had the right sign in 93% of pairs. The only three in oxides (Ga₂O₃ and ZnO) were all about 0.4 eV too shallow (34 to 71% of their depth). HSE06's gaps of GaN and AlN are 8% too narrow, and the other hybrids' 5 to 16% too wide. Oxides' gaps may be further off.", "relaxation_energies": "Missed. 20 were too large by 0.17 eV on average (53% of the measured mean), as an offset and not a factor, and the other hybrids' were larger still. In GaN about 0.07 eV of that comes from how the measured ones are defined. Changes within a host were good to 28%, and those over 0.1 eV had the right sign in 96% of pairs. Ten phonon energies were 37% too low, largely as they leave out the ions beyond the cell.", "light": "Missed. All 16 energies were too low, by 0.45 eV on average (17%; DD-r²SCAN's missed by 12% and HISS's by 11%) and by up to 1.3 in ZnO, though changes over 0.2 eV within a host all had the right sign. Ten widths in GaN were within 11% on average, but their order was unreliable.", "cross_sections": "Missed badly. 30 of 44 got a value. The 16 that release under three times their relaxation energy were off by a median factor of 10, and by up to 10⁵. The other 14 were off by a median factor of about 6,000, and by up to 10¹⁰ or more, nearly all too low, as were all 7 at attractive centres.", "barriers": "Missed. The cross-sections' own had a value for only 11, which missed by 0.02 eV on average, or as much as their size. Of the 16 classical barriers on the curves, 8 were under 0.1 eV, and the rest were 0.12 to 2.3 eV. So a high barrier or a small cross-section here doesn't show that the real capture is slow."}, "known_error": "A random sample, of 69 levels of 25 defects, was repeated in HSE06 in a cell about twice as large, at one k-point. In gaps over 2 eV the levels moved by 0.3% of the gap on average, the relaxation energies by 1.5% of their mean and the barriers by 5% of theirs. In narrower gaps those were 1.3%, 7% and 27%, the last mostly in a few cases. Cross-sections typically moved under twofold, but at worst by over 10⁵ (in Ge). By the later, fuller set of those repeats, about one in nine distances between the minima, and one in seven Huang–Rhys factors, moved by 10% or more. Searching 26 crossings in all coordinates changed their barriers by about 20% of their mean, and lowered 5 by over 0.1 eV. In a small cell, VASP's HSE06 repeated 172 sums of the two relaxation energies to 0.3% of their mean in the wider gaps, and to 0.5% in the narrower. In one more it ended in another electronic state, and was 55% higher. A barrier that rests on an extended curve is rough. Searching 61 defects again, with three times the random moves, found a lower state at 7 of their 183 stable charges (4%).", "definitions": "Q is the mass-weighted distance along the straight line from the higher charge's minimum (x = 0) to the lower's (x = 1). A charge's relaxation energy is its energy at the other's structure above its own minimum. Its phonon energy is from the cell's curvature along Q about that minimum, and its Huang–Rhys factor counts the phonons in its relaxation. A barrier on the curves is the least classical energy at which the two states meet, with the carrier at its band's edge. Tunnelling or a crossing off the line can make a real activation energy far lower, and a repulsive centre's field adds to it. Marcus's is (released − λ)²/4λ, for the mean relaxation energy λ, where the two are within twofold. A capture is inverted if it releases more than the final charge's relaxation energy. Light's energies are vertical ones, between the level and that band's edge. They're given where they lie in the gap and both charges keep the carrier on the defect, and don't show that it glows. A width is at half height, for a Gaussian. It takes one vibration along the line for all those in the cell, and so is narrower than they would give wherever soft and stiff ones both take part. A cross-section is for direct capture by many phonons alone, into one final structure, and is the coefficient over √(3kT/m), with the density-of-states mass. It leaves out capture through excited or hydrogen-like states, other vibrations, Auger capture and light, so a real one can be far larger. The carrier is taken to be in its band, though many oxides trap holes by themselves. A host's atom between the sites, with an empty site beside it, has sometimes just swung aside by about 1 Å, with its bonds whole. A small v is a vacancy.", "notes_with_values_in_HSE06_unless_they_name_another_method": ["Some of these results are doubtful; see the notes after them."], "band_gap_eV": {"HSE06": 5.77, "DD-r²SCAN": 6.95, "HISS": 6.62, "r²SCAN": 4.99}, "level_above_valence_band_eV": {"HSE06": 4.02, "DD-r²SCAN": 4.6, "HISS": 4.57, "r²SCAN": 3.3}, "distance_between_the_minima_u½Å": {"HSE06": 10.53, "DD-r²SCAN": 10.05, "HISS": 10.04, "r²SCAN": 10.4}, "longest_move_of_an_atom_Å": {"HSE06": 1.17, "DD-r²SCAN": 1.12, "HISS": 1.12, "r²SCAN": 1.16}, "part_of_each_relaxation_energy_from_ions_beyond_the_cell_eV": 0.21, "states": [{"charge": -2, "net_spin_μB": 1, "structure_in_HSE06": "One Ge lies 0.37 Å from a 4-fold site of Si, with 3 N at 1.91 to 1.97 Å and 1 C at 1.92 Å. One C lies 0.45 Å from a 3-fold site of N, with 3 Si at 1.80 to 1.95 Å and 1 Ge at 1.92 Å. Those two atoms are 1.92 Å apart. Of the host's other atoms, these have drawn apart: Si–N from 1.73 to 2.47 Å.", "relaxation_energy_eV": {"HSE06": 1.36, "DD-r²SCAN": 1.33, "HISS": 1.38, "r²SCAN": 1.2}, "phonon_energy_meV": {"HSE06": 27, "DD-r²SCAN": 26, "HISS": 27, "r²SCAN": 26}, "Huang_Rhys_factor": {"HSE06": 44.0, "DD-r²SCAN": 45.0, "HISS": 46.0, "r²SCAN": 40.0}}, {"charge": -3, "net_spin_μB": 0, "structure_in_HSE06": "One Ge lies between the sites, with 1 C at 1.97 Å and 2 N at 2.00 Å. One C lies 0.30 Å from a 3-fold site of N, with 3 Si at 1.79 to 1.88 Å and 1 Ge at 1.97 Å. A 4-fold site of Si is empty, 1.55 Å from the Ge and 1.82 Å from the C. Those two atoms are 1.97 Å apart. Of the host's other atoms, these have drawn apart: Si–N from 1.73 to 2.81 Å.", "relaxation_energy_eV": {"HSE06": 2.69, "DD-r²SCAN": 2.88, "HISS": 2.92, "r²SCAN": 2.69}, "phonon_energy_meV": {"HSE06": 22, "DD-r²SCAN": 22, "HISS": 23, "r²SCAN": 22}, "Huang_Rhys_factor": {"HSE06": 120.0, "DD-r²SCAN": 120.0, "HISS": 120.0, "r²SCAN": 120.0}}], "electron_capture": {"reaction": "C_N–Ge_Si(-2) + e⁻ → C_N–Ge_Si(-3)", "centre": "repulsive", "energy_released_eV": {"HSE06": 1.75, "DD-r²SCAN": 2.35, "HISS": 2.06, "r²SCAN": 1.68}, "Marcus's_barrier_eV": {"HSE06": 0.01}, "absorbed_light_that_frees_the_carrier_eV": {"HSE06": 3.11, "DD-r²SCAN": 3.68, "HISS": 3.44, "r²SCAN": 2.88}, "doubts_on_the_cross_section": "A point charge overstates the repulsion of so heavy or weakly screened a carrier.", "direct_multiphonon_cross_section_at_300_K_cm²": {"HSE06": 2.3e-22, "DD-r²SCAN": 7.7e-20, "HISS": 3e-21, "r²SCAN": 4.6e-22}, "its_range_among_the_hybrids_in_decades": 2.5, "in_HSE06": {"coupling_eV_per_u½Å": 0.03, "coupling_taken_at": "C_N–Ge_Si(-3)", "Sommerfeld_factor_at_300_K": 1.1e-05, "coefficient_at_300_K_cm³_per_s": 3.2e-15, "cross_section_cm²": {"150 K": "under 1e-24", "450 K": 1.6e-20}, "its_activation_energy_near_300_K_eV": 0.31}}, "hole_capture": {"reaction": "C_N–Ge_Si(-3) + h⁺ → C_N–Ge_Si(-2)", "centre": "attractive", "energy_released_eV": {"HSE06": 4.02, "DD-r²SCAN": 4.6, "HISS": 4.57, "r²SCAN": 3.3}, "barrier_on_the_curves_eV": {"HSE06": "not found, as too few points count", "DD-r²SCAN": "not found, as too few points count", "HISS": "not found, as too few points count", "r²SCAN": "not found, as too few points count"}, "Marcus's_barrier_eV": {"HSE06": 0.49}, "emitted_light_eV": {"HSE06": 2.66, "DD-r²SCAN": 3.27, "HISS": 3.19, "r²SCAN": 2.1}, "its_width_at_0_K_eV": {"HSE06": 0.46, "DD-r²SCAN": 0.47, "HISS": 0.47, "r²SCAN": 0.44}, "no_cross_section": "The curves give none."}, "agreement_between_methods": {"the_level_lies": {"in the gap's upper half": "HSE06, DD-r²SCAN, HISS and r²SCAN"}, "the_electron's_capture_is": {"not inverted": "HSE06, DD-r²SCAN, HISS and r²SCAN"}, "the_hole's_capture_is": {"inverted": "HSE06, DD-r²SCAN, HISS and r²SCAN"}, "range_of_λ_among_the_hybrids_as_percent_of_its_mean": 6}, "atoms_in_HSE06": {"orbital_that_takes_the_carrier": "By Löwdin's projections at x = 0.5 and one k-point, which can make like atoms differ, it has 60% on Ge1 (mostly p), 8% on C1 (mostly p), 6% on N2 (mostly p) and 6% on N1 (mostly p), and 2% on the half of the atoms that is furthest from the defect.", "bonds_and_near_distances_that_change_most_Å_from_-2_to_-3": ["N3–Ge1 1.971 → 3.332", "Si3–N3 1.688 → 1.595", "N2–Ge1 1.912 → 2.004", "N1–Ge1 1.911 → 2.003", "Si4–N3 1.679 → 1.592", "Si3–C1 1.954 → 1.882"], "columns": "atom | place at x = 0, in Å from the defect's middle | move to x = 1, in Å | moments at x = 0 and 1, in μB | Bader charges likewise", "nearest_atoms": ["Ge1 | 0.96 0.02 0.00 | -0.19 1.16 0.00 | 0.38 0.00 | 1.58 1.06", "C1 | -0.96 -0.02 0.00 | 0.08 0.11 0.00 | 0.09 0.00 | -2.61 -2.71", "Si1 | -1.61 0.75 -1.49 | -0.04 -0.01 0.01 | 0.02 0.00 | 3.12 3.12", "Si2 | -1.61 0.75 1.49 | -0.04 -0.01 -0.01 | 0.02 0.00 | 3.12 3.12", "N1 | 1.85 0.13 -1.69 | -0.12 0.17 0.17 | 0.10 0.00 | -2.21 -2.22", "N2 | 1.85 0.13 1.69 | -0.12 0.16 -0.17 | 0.10 0.00 | -2.21 -2.22", "Si3 | -0.92 -1.97 0.00 | 0.12 0.18 0.00 | 0.02 0.00 | 3.11 3.13", "N3 | 0.77 -1.94 0.00 | -0.02 -0.21 0.00 | 0.00 0.00 | -2.21 -2.32", "Si4 | 2.01 -3.07 0.00 | 0.00 -0.05 0.00 | 0.00 0.00 | 3.19 3.19"]}, "curves_in_HSE06": {"columns": "x | Q in u½Å | the cell's energy in eV above its own minimum, of C_N–Ge_Si(-2) | of C_N–Ge_Si(-3). Brackets mark a point that the curve leaves out, as one charge's electrons are changing their state there or before it, and a dash one that wasn't obtained.", "points": ["-0.34 | -3.63 | 2.681 | (5.566)", "-0.28 | -2.96 | 1.450 | 4.282", "-0.21 | -2.16 | 0.605 | 3.364", "-0.19 | -1.97 | 0.471 | 3.211", "0.00 | 0.00 | 0.000 | 2.489", "0.10 | 1.05 | 0.050 | 2.345", "0.20 | 2.11 | 0.136 | 2.176", "0.30 | 3.16 | 0.211 | 1.927", "0.40 | 4.21 | 0.265 | 1.600", "0.50 | 5.27 | 0.309 | 1.227", "0.60 | 6.32 | 0.366 | 0.851", "0.70 | 7.37 | 0.459 | 0.510", "0.80 | 8.43 | 0.612 | 0.238", "0.90 | 9.48 | 0.841 | 0.062", "1.00 | 10.53 | 1.156 | 0.000", "1.15 | 12.12 | 1.786 | 0.151", "1.30 | 13.70 | (2.387) | 0.603", "1.46 | 15.35 | – | 1.394", "1.63 | 17.13 | – | 2.585"]}, "host_crystal": {"primitive_cell_Å": ["0.0000 0.0000 -2.9061", "3.8027 -6.5865 0.0000", "-7.6055 0.0000 0.0000"], "supercell_matrix": [[0, 2, 1], [0, 1, -1], [-4, -1, 0]], "nearest_image_Å": 13.2, "means_over_directions_in_r²SCAN": {"optical_permittivity": 4.02, "static_permittivity": 7.75, "mean_longitudinal_optical_phonon_meV": 130}, "masses_of_one_band_and_valley_in_HSE06": {"electron": {"density_of_states": 0.71, "harmonic_mean": 0.47}, "hole": {"density_of_states": 1.0, "harmonic_mean": 0.96}}}, "notes_on_the_results": {"notes_with_values_in_HSE06_unless_they_name_another_method": ["This C_N–Ge_Si(-2) lies 0.44 eV above the lowest that was found at that charge, and so is metastable. The level between the two charges' lowest states is at 4.46 eV from the valence band's edge.", "C_N–Ge_Si(-2) is never the lowest charge (a negative U), by at least 0.89 eV: -1 and -3 are equal at 5.35 eV from the valence band's edge.", "In C_N–Ge_Si(-3), Ge has left its site.", "In the search for starts this pair at -2 and -3 lay above its separated parts at every Fermi level, so there it isn't bound, and would last only while they can't move.", "In HSE06, DD-r²SCAN, HISS and r²SCAN an atom moves by over 0.6 Å, so one straight vibration describes the change only roughly."]}, "run_times": ["HSE06 relaxation and search for lower electronic states in our DFT code, 4 runs (168 atoms): 18 to 30 s each on one H100.", "HSE06 in our DFT code: both charges' relaxations, the points of both curves, and the searches for lower electronic states (168 atoms): 330 s on one H100.", "HSE06 relaxation of the perfect supercell, and band edges in the primitive cell, in our DFT code (168 atoms): 27 s on one H200.", "HSE06 electron–phonon couplings with the band edges in our DFT code (168 atoms): 97 s on one H100.", "DD-r²SCAN in our DFT code: both charges' relaxations, the points of both curves, and the searches for lower electronic states (168 atoms): 219 s on one H100.", "DD-r²SCAN relaxation of the perfect supercell, and band edges in the primitive cell, in our DFT code (168 atoms): 17 s on one H200.", "HISS in our DFT code: both charges' relaxations, the points of both curves, and the searches for lower electronic states (168 atoms): 304 s on one H100.", "HISS relaxation of the perfect supercell, and band edges in the primitive cell, in our DFT code (168 atoms): 37 s on one H200.", "r²SCAN in our DFT code: both charges' relaxations, the points of both curves, and the searches for lower electronic states (168 atoms): 722 s on 32 vCPUs (AMD EPYC 9755).", "r²SCAN relaxation of the perfect supercell, and band edges in the primitive cell, in our DFT code (168 atoms): 12 s on 32 vCPUs (AMD EPYC)."]}